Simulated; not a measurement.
{"formula": "Re2C", "space_group": "P6_3/mmc", "property": "the elastic constants, and the bulk, shear and Young's moduli", "method": {"name": "small strains, starting from the crystal as relaxed in r²SCAN", "program": "VASP 6.6.1", "run_in": "r²SCAN", "as_run": ["VASP strained the relaxed crystal, in r²SCAN."], "in_general": "The cell is strained slightly along each independent direction, its atoms are relaxed, and the elastic constants are read from the stresses, in the ground state's own method and magnetic order. The moduli are Hill's means for a dense polycrystal at 0 K. They say how a perfect crystal gives at first, and nothing of when it yields or breaks. Our DFT code, VASP or ABINIT gives the forces and stresses, and our own scripts fit the constants to them. Outside our DFT code they also relax the atoms, and they correct VASP's stress for its cutoff."}, "notes": ["VASP strained the relaxed crystal, in r²SCAN."], "values": {"bulk_modulus_in_GPa": 428, "shear_modulus_in_GPa": 283, "Young's_modulus_in_GPa": 696}, "structure": {"cell": {"a": 2.846, "c": 9.841}, "sites": [["Re", "4f", "1/3", "2/3", 0.6082], ["C", "2c", "1/3", "2/3", 0.25]], "relaxed_in": "r²SCAN", "starting_structure": "a calculated one from the Materials Project"}, "notes_on_the_results": {"notes": ["Elastic constants in GPa (atoms relaxed under strains of about 2%, x along a and y in the plane of a and b): C₁₁ = 770, C₁₂ = 236, C₁₃ = 214, C₃₃ = 1002, C₄₄ = 267.", "A polycrystal, by Hill's mean: bulk modulus 428 GPa, shear modulus 283 GPa, Young's modulus 696 GPa, Poisson's ratio 0.23."]}, "run_times": {"this_calculation": ["The learned potential PET-OMat, finite-difference Hessian to precondition DFT's relaxation, 4 runs (6 atoms): 13 to 14 s each on 4 vCPUs (AMD EPYC), summing to 54 s.", "VASP, r²SCAN relaxation in a fixed cell for the elastic constants, 2 runs (6 atoms, 4,032 k-points): 2.3 min (2 steps) and 4.0 min (3 steps) on 16 vCPUs (AMD EPYC).", "VASP, r²SCAN relaxation in a fixed cell for the elastic constants, 2 runs (6 atoms, 4,032 k-points, 3 steps): 12 to 19 min each on 32 vCPUs (AMD EPYC).", "Together these used 19 vCPU-hours."]}}